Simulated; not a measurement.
{"formula": "Ca3MgU2N6", "space_group": "C2/m", "property": "Bader charges", "method": {"name": "r²SCAN, with Bader's analysis of the density", "program": "our DFT code", "known_error": "In our tests on over 100 crystals, our DFT code's and VASP's mean charges of an element differed by 0.01 e in the median, and by about 0.3 e at most, in perchlorates, where our DFT code's match a calculation with all the electrons."}, "notes": ["Sites are numbered by element in the order of the structure's list, and are given only where an element's atoms differ by 0.05 e or more.", "A Bader charge is not an oxidation state: in a salt it's usually smaller, and in an alloy it also counts how the atoms share the space.", "Our own script averages the atoms' charges, and gives any maximum of the density on a bond between two like atoms of a non-metal or metalloid to those atoms.", "The values leave out spin–orbit coupling.", "The remaining notes are on the crystal's structure and ground state.", "A partly filled 5f shell has several states in r²SCAN, and a calculation can end in one that is up to 0.1 eV per atom above the lowest, with another gap and another ranking of the magnetic orders. In our tests against measurement, r²SCAN bound U₂N₃ too strongly, by 0.12 to 0.15 eV per atom, though it had UN's formation energy right.", "The ground state's moments on uranium are the spins alone, without the orbital moments that spin–orbit coupling brings. The real moments on uranium, and their order, may be quite different, or they may vanish.", "r²SCAN puts the filled 5f levels of uranium too high and the empty ones too low, so the real gap may be much wider than r²SCAN's.", "With spin–orbit coupling a gap in r²SCAN is usually too narrow, so it needn't be nearer the real one than the gap without.", "r²SCAN can choose the wrong magnetic order, or give one to a crystal that really has none."], "structure": {"cell": {"a": 14.63, "b": 3.508, "c": 6.915, "beta": 104.96}, "sites": [["Ca", "2a", 0, 0, 0], ["Ca", "4i", 0.3392, 0, 0.6638], ["Mg", "2c", 0, 0, 0.5], ["U", "4i", 0.3392, 0, 0.182], ["N", "4i", 0.1619, 0, 0.6028], ["N", "4i", 0.1779, 0, 0.0631], ["N", "4i", 0.4876, 0, 0.2499]], "relaxed_in": "r²SCAN", "starting_structure": "a calculated one from the Alexandria database"}, "values": {"mean_charges_e": {"Ca": 1.46, "Mg": 1.71, "U": 2.32, "N": -1.79}, "charges_of_unlike_sites_e": {"N1": -1.83, "N2": -1.69, "N3": -1.84}, "mean_basin_volumes_Å3": {"Ca": 12.1, "Mg": 5.5, "U": 16.2, "N": 16.2}}, "ground_state": {"method": "r²SCAN", "program": "our DFT code", "energy_above_hull_meV_per_atom": 41, "magnetic_order": "antiferromagnetic"}, "run_times": {"this_property": ["Our DFT code, r²SCAN single point with Bader charges (24 atoms, 120 k-points, spin-polarised): 40 s on 16 vCPUs (AMD EPYC)."]}}